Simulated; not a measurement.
{"formula": "SrNi(SeO4)2", "space_group": "R-3", "property": "lattice thermal conductivity", "of": {"temperature_K": 300}, "method": {"name": "the phonons' Boltzmann equation with three-phonon, four-phonon and isotope scattering but none by spins, and wave-like tunnelling between branches, on forces from r²SCAN+U", "program": "The DFT code, phono3py 4.13 and FourPhonon 1.3, with our own scripts for the force constants", "known_error": "In our test of r²SCAN near 300 K on 44 crystals that are bonded in three dimensions, it lay typically 13% above single crystals' measured values and 50% above polycrystals', and one in ten was off by a factor of 2. None of those was a metal or a magnet, or held hydrogen."}, "notes": ["The crystal is taken as perfectly ordered, and any mixing of its elements on one kind of site, as in a solid solution, would usually lower the conductivity, and greatly if their masses differ widely.", "The conductivity is a mean over directions, for the perfect lattice as it is at 0 K, whether or not that survives to this temperature.", "The force constants were fitted to the forces in 118 randomly displaced supercells, with Born charges found by perturbation theory with PBEsol+U, on the crystal as relaxed in that, with a U of 6.2 eV on Ni.", "The forces are those of the ferromagnetic state that was calculated, at 0 K. Heat that the spins carry is left out, and so is their scattering of phonons. That scattering would lower the lattice's part, above all where the spins are disordered. In our test at 300 K, MnF₂, MnO and MnTe, and NiO and Fe₂O₃ with a U, came out at 0.7 to 1.4 times their measured conductivities, but Cr₂O₃ at 3.4 times.", "The strongest bonds set the cubic forces' share, which says little of a loosely held atom.", "The carriers' medians are weighted by the heat that each mode carries, and that of the free path needn't be the product of the other two. These medians follow whichever modes still carry the heat, so more scattering can raise them.", "Branches are counted from the lowest at each wavevector.", "The phonons' mesh has 729 wavevectors, and a listed mode's share of the heat is that of all its equivalent wavevectors together. The modes nearest Γ also stand for the longer waves that the mesh misses, so their shares, and those of the lowest frequencies, depend on the mesh. The four-phonon rates are sampled at random, so the lifetime and share of a mode that is scattered mostly that way can be far off.", "Tunnelling between branches is in the conductivity, and is left out of the shares of the heat and of the medians.", "An element's sites are numbered in the order in which the structure lists them.", "The heat capacity and the diffusivity too are the vibrations' alone.", "Wavevectors q are in the reciprocal axes of the conventional cell.", "The remaining notes are on the crystal's structure and ground state.", "In our tests on oxides of divalent Mn or Ni, the gap in r²SCAN with a U was mostly too narrow, by up to 1.8 eV.", "r²SCAN+U can choose the wrong magnetic order, or give one to a crystal that really has none."], "caution": "The crystal's structure or ground state is in some doubt; see the notes after the results.", "structure": {"cell": {"a": 4.925, "c": 21.7}, "sites": [["Sr", "3a", 0, 0, 0], ["Ni", "3b", 0, 0, 0.5], ["Se", "6c", 0, 0, 0.244], ["O", "6c", 0, 0, 0.32], ["O", "18f", 0.0028, 0.3239, 0.2234]], "relaxed_in": "r²SCAN+U (U = 2.4 eV on Ni)", "starting_structure": "a calculated one from the Alexandria database"}, "values": {"conductivity_W_per_m_K": 1.6, "conductivity_by_axis_W_per_m_K": {"a": 1.8, "b": 1.8, "c": 1.4}, "isotopically_pure_conductivity_W_per_m_K": 1.6, "conductivity_in_100_nm_grains_W_per_m_K": 1.5, "conductivity_by_axis_within_one_100_nm_grain_W_per_m_K": {"a": 1.6, "b": 1.6, "c": 1.2}, "frequency_below_which_heat_is_carried_in_100_nm_grains_cm-1": {"50%": 65, "90%": 221}, "percent_of_heat_by_the_lowest_three_branches_in_100_nm_grains": 57, "lattice_thermal_diffusivity_mm2_per_s": 0.67, "isochoric_heat_capacity_MJ_per_m3_K": 2.42, "heat_carriers": {"median_free_path_nm": 6.0, "median_speed_km_per_s": 2.1, "median_lifetime_ps": 2.4, "percent_of_heat_capacity_that_carries_half_the_heat": 1.3}, "frequency_below_which_heat_is_carried_cm-1": {"50%": 56, "90%": 213}, "percent_of_heat_by_frequency_cm-1": {"0 to 50": 44, "50 to 100": 24, "100 to 150": 13, "150 to 200": 7, "200 to 250": 5, "250 to 300": 3, "over 300": 5}, "percent_of_heat_by_branch": {"1": 19, "2": 20, "3": 23, "4": 3, "5": 4, "6": 4, "7 to 36": 27}, "modes_that_carry_the_most_heat": [{"branch": 3, "at": "q = (1/9, 0, 0)", "equivalent_wavevectors": 6, "frequency_cm-1": 45, "speed_km_per_s": 5.0, "lifetime_ps": 6.0, "percent_of_heat": 5.4}, {"branch": 3, "at": "q = (0, 1/9, 1/3)", "equivalent_wavevectors": 6, "frequency_cm-1": 47, "speed_km_per_s": 4.5, "lifetime_ps": 6.8, "percent_of_heat": 4.0}, {"branch": 2, "at": "q = (1/9, 0, 0)", "equivalent_wavevectors": 6, "frequency_cm-1": 26, "speed_km_per_s": 3.2, "lifetime_ps": 9.7, "percent_of_heat": 3.5}, {"branch": 3, "at": "q = (0, 0, 1/3)", "equivalent_wavevectors": 2, "frequency_cm-1": 21, "speed_km_per_s": 4.0, "lifetime_ps": 30, "percent_of_heat": 3.1}, {"branch": 1, "at": "q = (1/9, 0, 0)", "equivalent_wavevectors": 6, "frequency_cm-1": 24, "speed_km_per_s": 3.0, "lifetime_ps": 9.2, "percent_of_heat": 3.0}, {"branch": 3, "at": "q = (1/9, 0, 1/3)", "equivalent_wavevectors": 6, "frequency_cm-1": 54, "speed_km_per_s": 5.0, "lifetime_ps": 3.9, "percent_of_heat": 2.9}, {"branch": 1, "at": "q = (1/9, 0, 1/3)", "equivalent_wavevectors": 6, "frequency_cm-1": 23, "speed_km_per_s": 2.1, "lifetime_ps": 15, "percent_of_heat": 2.1}, {"branch": 2, "at": "q = (1/9, 0, 1/3)", "equivalent_wavevectors": 6, "frequency_cm-1": 25, "speed_km_per_s": 2.5, "lifetime_ps": 12, "percent_of_heat": 2.1}], "heat_capacity_weighted_anharmonic_linewidth_percent_of_frequency": 3.9, "cubic_forces_at_classical_thermal_displacements_percent_of_harmonic": 15, "four_phonon_percent_of_heat_carrying_phonons_scattering": 16, "tunnelling_percent_of_conductivity": 21}, "ground_state": {"method": "r²SCAN+U", "program": "dft", "energy_above_hull_meV_per_atom": 48, "magnetic_order": "ferromagnetic", "kind_of_order_is_decided_in_this_method": false}, "notes_on_the_results": {"notes": ["The conductivity would be 17% higher without four-phonon scattering, and 1% higher in the relaxation-time approximation.", "Our own correction for the longest sound waves, which phono3py's mesh samples poorly, gives 10% of the conductivity.", "The grains' walls are taken to scatter every phonon. The conductivity in grains includes 0.35 W/(m K) of tunnelling, which was calculated again with the walls' scattering added to the modes' widths. The values by axis within one grain include tunnelling.", "Tunnelling isn't calculated again for the mean values without four-phonon scattering and with one isotope of each element, but is held at 0.35 W/(m K).", "By the fitted force constants, the lowest optical mode at Γ is 84 cm⁻¹, moving the atoms mostly perpendicular to c, with 73% of its kinetic energy on Sr and 15% on O; and the lowest mode of the waves that double the cell, at q = (0, 1/2, 1), is 50 cm⁻¹, with 53% of its kinetic energy on Sr, 21% on O (10% on O2 and 10% on O1) and 19% on Se. A mode can be low because its atoms are heavy, so these shares needn't show which atom is held most loosely.", "A separate calculation of its harmonic spectrum, by frozen waves, found no imaginary mode at its own wavevectors.", "The remaining notes are on the crystal's structure and ground state.", "The magnetic order is undecided, since the lowest states are too close to rank with confidence.", "The gap depends on the order: in r²SCAN+U and on the same k-points, another state, with opposed spins and no net moment, has a gap that is 0.06 eV wider."]}, "run_times": {"this_property": ["Drawing of randomly displaced supercells: 1 s on 4 vCPUs (AMD EPYC).", "r²SCAN+U single point, 108 runs (spin-polarised): from 10 s (60 atoms, 4 k-points) to 31 s (60 atoms, 12 k-points) on 16 vCPUs (AMD EPYC), summing to 32 min.", "r²SCAN+U single point, 14 runs (36 atoms, spin-polarised): from 20 s (6 k-points) to 33 s (2×2×2 k-mesh) on 4 vCPUs (AMD EPYC), summing to 6.3 min.", "PBEsol+U single point, 2 runs (12 atoms, spin-polarised): 9 s (81 k-points) and 18 s (256 k-points) on 4 vCPUs (AMD EPYC).", "PBEsol+U relaxation (12 atoms, 81 k-points, spin-polarised, 5 steps): 15 s on 4 vCPUs (AMD EPYC).", "PBEsol+U single point with band energies (12 atoms, 256 k-points, bands at 69 k-points, spin-polarised): 11 s on 16 vCPUs (AMD EPYC).", "PBEsol+U single point with band energies, 2 runs (12 atoms, 256 k-points, spin-polarised): 19 s (bands at 26 k-points) and 20 s (bands at 34 k-points) on 4 vCPUs (AMD EPYC).", "PBEsol+U DFPT permittivity and Born charges with their ground state (12 atoms, 81 k-points, further k-points of its own for the field's response, spin-polarised): 19 s on 16 vCPUs (AMD EPYC).", "phono3py and FourPhonon, phonon Boltzmann transport with three-phonon scattering and randomly sampled four-phonon processes, after a fit of force constants to given forces (12 atoms, 729 three-phonon q-points): 5.4 min on 16 vCPUs (Intel Xeon).", "Together these used 11 vCPU-hours."]}}